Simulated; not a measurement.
{"formula": "Sr4AgIn", "space_group": "P2_1/m", "property": "electric field gradients and quadrupole couplings", "method": {"name": "r²SCAN", "program": "dft", "known_error": "In our tests on 74 crystals, 83 quadrupole couplings of various elements lay typically 10% from the measured ones, and within 25% four times in five, though small ones can be far off."}, "notes": ["The gradients are for atoms at rest. Vzz is the tensor's principal value of largest size. A coupling is the size of eQVzz/h, for the isotope's tabulated quadrupole moment Q (Stone, IAEA, INDC(NDS)-0833, 2021). A site's number counts its element's sites in the structure's order.", "Spin–orbit coupling is left out, which can move the gradients at and beside In. In our tests it moved some heavy elements' by next to nothing, and Bi's in Bi₂Se₃ by over half."], "caution": "Some of these results are doubtful; see the notes after them.", "values": {"sites": {"Sr1": {"Vzz_1e21_V_per_m2": 2.8, "asymmetry": 0.21, "isotope": "87Sr", "quadrupole_coupling_size_MHz": 20.7, "highest_NQR_line_MHz": 3.43}, "Sr2": {"Vzz_1e21_V_per_m2": -1.9, "asymmetry": 0.13, "isotope": "87Sr", "quadrupole_coupling_size_MHz": 14.0, "highest_NQR_line_MHz": 2.33}, "Sr3": {"Vzz_1e21_V_per_m2": 2.96, "asymmetry": 0.94, "isotope": "87Sr", "quadrupole_coupling_size_MHz": 21.8, "highest_NQR_line_MHz": 3.36}, "Ag": {"Vzz_1e21_V_per_m2": 4.32, "asymmetry": 0.7}, "In": {"Vzz_1e21_V_per_m2": -4.55, "asymmetry": 0.1, "Vzz_axis": "at 79° to its shortest bond (to Sr)", "isotope": "115In", "quadrupole_coupling_size_MHz": 84.9, "highest_NQR_line_MHz": 14.1}}}, "structure": {"cell": {"a": 6.159, "b": 8.186, "c": 9.374, "beta": 100.98}, "sites": [["Sr", "2e", 0.1388, 0.25, 0.069], ["Sr", "2e", 0.783, 0.25, 0.6269], ["Sr", "4f", 0.3222, 0.5145, 0.7355], ["Ag", "2e", 0.6182, 0.25, 0.9564], ["In", "2e", 0.228, 0.25, 0.4298]], "relaxed_in": "r²SCAN", "starting_structure": "a calculated one from the Alexandria database"}, "ground_state": {"method": "r²SCAN", "program": "dft", "energy_above_hull_meV_per_atom": 80, "magnetic_order": "none"}, "notes_on_the_results": {"notes": ["By Löwdin's projections, In's p orbital along the axis of Vzz holds 0.91 electrons, and the two across it 0.85 each on average. These counts move charge from anions to cations, so they compare only between sites with like neighbours, and to about 0.03 electron. In our tests an imbalance of under 0.2 electron followed the gradient poorly.", "At Sr1, Sr2, Sr3 and Ag, a coarser mesh of k-points may change the gradient by up to a quarter, or by 0.04 × 10²¹ V/m² where it is small.", "Where the asymmetry is near 1, Vzz's sign and axis say little."]}, "run_times": {"this_property": ["r²SCAN single point with electric field gradients, 2 runs (12 atoms): 30 s (192 k-points) and 37 s (420 k-points) on 16 vCPUs (Intel Xeon).", "r²SCAN single point (12 atoms, 192 k-points): 28 s on 16 vCPUs (Intel Xeon).", "Together these used 25 vCPU-minutes."]}}